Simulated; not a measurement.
{"reaction": "Rh(MeCp)(CO)2 → Rh(CO)2 + MeCp", "what": "Loss of MeCp from dicarbonyl(methylcyclopentadienyl)rhodium as a radical, in the gas", "ligands": {"MeCp": "methylcyclopentadienyl", "CO": "carbonyl"}, "about": "Each species is calculated as one uncharged molecule in vacuum, in its lowest form found, whatever its form in a real solid, liquid or vapour. Molecules are chosen to fill series, and some have never been made.", "series": ["Loss of MeCp from M(MeCp)(CO)2 as a radical, in the gas", "Loss of X from Rh(CO)2X as a radical, in the gas"], "method": {"program": "The DFT code, in Gaussian basis sets, with all electrons and scalar relativity (X2C).", "structures": "Shapes, conformers and spins were searched with the learned potential OrbMol-v2. The lowest few of each spin were then relaxed in PBE0-D3(BJ), which also gave the harmonic vibrations. That used x2c-TZVPPall on C and H, and the energies' basis on other atoms.", "energies": "Single points on those structures, each with a search for lower electronic states, in x2c-TZVPPall (quadruple zeta from K on) with added diffuse functions, and with no counterpoise correction. Open shells are unrestricted, and so is a singlet where that lowers it. Each species has the spin that is lowest in ωB97M-V, which is the main method. ωB97M(2) is a double hybrid. Its second-order term can fail badly for a partly filled d shell, above all in the first row.", "CCSD(T)": "On restricted Hartree–Fock orbitals, in x2c-TZVPPall, plus MP2's change on going to x2c-QZVPPall with added diffuse functions. Hf to Hg instead have cc-pwCVTZ-PP and cc-pwCVQZ-PP, with core potentials. The valence is correlated, with any shells just under it, and the rest is frozen. It isn't extrapolated to a complete basis.", "thermal_terms": "An ideal gas at 1 bar, of rigid rotors with PBE0-D3(BJ)'s unscaled harmonic vibrations. The entropy of modes under about 100 cm⁻¹ is damped by Grimme's formula. Only one conformer counts, so entropies and free energies of floppy molecules are rough. All the methods share these terms, and the spin–orbit shift.", "charges_and_bond_orders": "Intrinsic charges and spin populations come from the DFT code's own form of intrinsic atomic orbitals, and bond orders are Wiberg–Mayer indices in similar orbitals.", "spin_orbit_coupling": "Its shift is that of self-consistent two-component PBE0, in a triple-zeta basis with spin–orbit core potentials on heavy atoms. A light degenerate radical has its first-order lowering instead, and a free F, Cl or Br atom has its hydride's shift plus that lowering (an atom's from the DFT code's built-in PBE atom)."}, "check_against_measurements": "This reaction counts as unchecked, as the check had too few cases like it. On 30 measured transition metals' bond enthalpies (nearly all to F, Cl or methyl, and none of them to Zr or Hf), ωB97M-V is off by a mean of 18 kJ/mol (4.8%), and passes the marks that were set beforehand.", "check_of_the_search": "Of 139 random reactions that were searched again, with 2.5 times the effort and other random starts, 0 of 263 species and 2 of 32 saddles came out over 4 kJ/mol lower. The largest fall in a barrier was 41 kJ/mol (13%). The reaction enthalpies moved by a mean of 0.1 kJ/mol (0.04%). That leaves out 1 whose repeat hadn't ended.", "doubts": ["Some of these results are doubtful; see the notes after them."], "products_less_reactants": {"enthalpy_at_298_K_kJ_per_mol": {"ωB97M-V": 360.8, "PBE0-D3(BJ)": 355.0, "r²SCAN-D4": 356.2, "ωB97M(2)": 407.3, "CCSD(T)": 390.7}, "agreement": "The 5 values agree on its sign. They span 52 kJ/mol, or 15% of ωB97M-V's.", "its_parts_kJ_per_mol": {"ωB97M-V electronic energy": 375.5, "spin–orbit shift": -0.2, "PBE0-D3(BJ) zero-point energy": -17.6, "heating to 298 K": 3.1}, "PBE0-D3(BJ)_entropy_at_298_K_J_per_mol_K": 209, "ωB97M-V_Gibbs_energy_at_1_bar_kJ_per_mol": {"298 K": 298, "500 K": 255, "700 K": 211}, "D3(BJ)_dispersion's_part_of_PBE0's_value_kJ_per_mol": 16.1}, "the_broken_bond_in_PBE0-D3(BJ)": {"ligand": "MeCp", "binds": "by 5 of its 5 possible donor atoms", "distances_Å": {"Rh–C": [2.242, 2.243, 2.269, 2.285, 2.286]}, "sum_of_those_bonds'_orders": 0.95, "ligand's_intrinsic_charge_e": -0.35, "ligand's_Bader_charge_e": -0.17, "electronic_energy_to_part_the_unrelaxed_fragments_kJ_per_mol": 407, "their_relaxation_afterwards_kJ_per_mol": {"the rest": -24, "the ligand": -12}}, "ceilings_on_the_rate": {"method": "A rough ceiling, as no path was searched: the equilibrium constant, times the rate at which the two products would rejoin if every collision of hard spheres 5 Å across did so, and at most kT/h. A barrier to rejoining, a change of spin or the need to line up makes the real rate lower, perhaps by powers of ten. It's the forward rate alone, in the high-pressure limit, so a small molecule at a reactor's pressure can be far slower, and a surface far faster. The rates aren't checked against measurements, and an error of 10 kJ/mol changes one 8-fold at 300 °C. The methods share their entropies, whose error can be tenfold too, and isn't in the spread.", "200 °C": {"log10_of_the_rate_per_s": {"ωB97M-V": -19.0, "PBE0-D3(BJ)": -18.4, "r²SCAN-D4": -18.5, "ωB97M(2)": -24.2, "CCSD(T)": -22.3}, "spread_across_methods_in_powers_of_ten": 5.8, "in_ωB97M-V": {"set_by": "the products' parting", "ΔH_kJ_per_mol": 360, "log10_of_the_prefactor_of_exp(−ΔH/RT)_per_s": 20.7}}, "300 °C": {"log10_of_the_rate_per_s": {"ωB97M-V": -12.1, "PBE0-D3(BJ)": -11.6, "r²SCAN-D4": -11.7, "ωB97M(2)": -16.3, "CCSD(T)": -14.8}, "spread_across_methods_in_powers_of_ten": 4.8, "in_ωB97M-V": {"set_by": "the products' parting", "ΔH_kJ_per_mol": 359, "log10_of_the_prefactor_of_exp(−ΔH/RT)_per_s": 20.7}}, "400 °C": {"log10_of_the_rate_per_s": {"ωB97M-V": -7.2, "PBE0-D3(BJ)": -6.8, "r²SCAN-D4": -6.9, "ωB97M(2)": -10.8, "CCSD(T)": -9.5}, "spread_across_methods_in_powers_of_ten": 4.1, "in_ωB97M-V": {"set_by": "the products' parting", "ΔH_kJ_per_mol": 358, "log10_of_the_prefactor_of_exp(−ΔH/RT)_per_s": 20.6}}}, "species": [{"species": "Rh(MeCp)(CO)2", "name": "dicarbonyl(methylcyclopentadienyl)rhodium", "formula": "C8H7O2Rh", "spin": "singlet", "spins_tried": ["singlet", "triplet"], "starts_relaxed": {"by the learned potential": 30, "by DFT, until clearly higher": 5}, "in_PBE0-D3(BJ)": {"bonds_to_the_centre": [{"ligand": "MeCp", "count": 1, "binds": "by 5 of its 5 possible donor atoms", "distances_Å": {"Rh–C": [2.242, 2.243, 2.269, 2.285, 2.286]}, "sum_of_those_bonds'_orders": 0.95, "ligand's_intrinsic_charge_e": -0.35}, {"ligand": "CO", "count": 2, "distances_Å": {"Rh–C": 1.846}, "bond_order": 1.02, "relaxed_force_constant_N_per_m": 337, "ligand's_intrinsic_charge_e": -0.1}], "angles_degrees": {"C–Rh–C": [89], "C–Rh–MeCp": [135, 136]}, "centre's_charge_e": {"intrinsic": 0.54, "Bader": 0.47}, "dipole_moment_D": 3.1, "highest_filled_level_eV": -5.96, "orbital_gap_eV": 4.92, "zero_point_energy_kJ_per_mol": 338.6, "entropy_at_298_K_J_per_mol_K": 437, "strongest_harmonic_infrared_bands_[cm⁻¹,km/mol]": [[524, 51], [601, 30], [818, 62], [2080, 883], [2140, 909]], "atoms_Å": "Rh 0.000 0.000 0.000; C 0.845 -1.912 0.927; C 1.708 -0.801 1.214; C 3.152 -0.708 0.858; C 0.993 0.101 2.056; C -0.323 -0.389 2.185; C -0.407 -1.650 1.503; H 1.114 -2.776 0.340; H 3.759 -1.205 1.619; H 3.357 -1.192 -0.097; H 3.479 0.329 0.793; H 1.381 1.016 2.473; H -1.123 0.077 2.739; H -1.281 -2.279 1.446; C 0.832 0.594 -1.537; O 1.355 0.961 -2.484; C -1.594 0.679 -0.645; O -2.576 1.102 -1.046"}}, {"species": "Rh(CO)2", "name": "dicarbonylrhodium", "formula": "C2O2Rh", "spin": "doublet", "⟨S²⟩_in_ωB97M-V": 0.756, "starts_relaxed": {"by the learned potential": 16, "by DFT, until clearly higher": 6}, "in_PBE0-D3(BJ)": {"bonds_to_the_centre": [{"ligand": "CO", "count": 2, "distances_Å": {"Rh–C": 1.852}, "bond_order": 1.1, "relaxed_force_constant_N_per_m": 277, "ligand's_intrinsic_charge_e": -0.1}], "angles_degrees": {"C–Rh–C": [100]}, "centre's_charge_e": {"intrinsic": 0.19, "Bader": 0.28}, "centre's_intrinsic_spin_population": 0.61, "dipole_moment_D": 2.75, "highest_filled_level_eV": -6.34, "orbital_gap_eV": 3.27, "zero_point_energy_kJ_per_mol": 40.0, "entropy_at_298_K_J_per_mol_K": 326, "strongest_harmonic_infrared_bands_[cm⁻¹,km/mol]": [[301, 4], [458, 61], [483, 5], [2065, 1310], [2124, 434]], "atoms_Å": "Rh 0.000 0.000 0.000; C 1.160 1.246 -0.731; O 1.948 2.029 -0.992; C 0.567 0.034 1.763; O 1.051 0.195 2.785"}}, {"species": "MeCp", "name": "methylcyclopentadienyl radical", "formula": "C6H7", "smiles": "CC1=CC=C[CH]1", "spin": "doublet", "⟨S²⟩_in_ωB97M-V": 0.765}], "notes_on_the_results": {"doubts": ["ωB97M-V's reaction energy is 30 kJ/mol below CCSD(T)'s 405 (both electronic), so the main value is unsure.", "The reaction energy by ωB97M(2) lies 46 kJ/mol outside the range of ωB97M-V, PBE0-D3(BJ) and r²SCAN-D4. Either side may be wrong, as where one determinant describes a species badly."]}, "run_times": ["search over shapes, conformers and spins, with the learned potential OrbMol-v2, 3 runs (5 to 18 atoms): 16 to 111 s each on 4 vCPUs (AMD EPYC).", "PBE0-D3(BJ) relaxations and vibrations, in the DFT code (18 atoms): 820 s on 8 vCPUs (AMD EPYC).", "single points in four functionals, with PBE0's charges and bond orders, in the DFT code (18 atoms): 153 s on 8 vCPUs (AMD EPYC).", "PBE0-D3(BJ) relaxations and vibrations, in the DFT code, 2 runs (5 to 13 atoms): 57 to 636 s each on 4 vCPUs (AMD EPYC).", "single points in four functionals, with PBE0's charges and bond orders, in the DFT code, 2 runs (5 to 13 atoms): 67 to 73 s each on 4 vCPUs (AMD EPYC).", "PBE0 single points without and with spin–orbit coupling, in the DFT code (18 atoms): 17 s on 8 vCPUs (AMD EPYC).", "CCSD(T) in a triple-zeta basis, and MP2 in a quadruple-zeta one, in the DFT code (18 atoms): 488 s on 32 vCPUs (AMD EPYC).", "PBE0 single points without and with spin–orbit coupling, in the DFT code, 2 runs (5 to 13 atoms): 19 to 27 s each on 4 vCPUs (AMD EPYC).", "CCSD(T) in a triple-zeta basis, and MP2 in a quadruple-zeta one, in the DFT code (5 atoms): 133 s on 8 vCPUs (AMD EPYC).", "CCSD(T) in a triple-zeta basis, and MP2 in a quadruple-zeta one, in the DFT code (13 atoms): 118 s on 16 vCPUs (AMD EPYC).", "PBE0-D3(BJ) single points of the two unrelaxed fragments, in the DFT code (5 atoms): 6 s on 8 vCPUs (AMD EPYC)."]}